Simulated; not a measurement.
{"formula": "TaRuSi", "space_group": "Ima2", "property": "optical response and colour of a metal", "method": {"name": "r²SCAN", "program": "dft", "known_error": "In our tests on 21 metals, its reflectance near 633 nm missed the measured one by 4 percentage points in the median, but by 19 to 28 in copper, TiN and AuAl₂, and in an earlier test by 38 in VN."}, "notes": ["The spectrum is that of independent particles, without local fields or spin–orbit coupling. The free electrons' damping isn't calculated, but taken as 0.1 eV. The transitions between bands are smeared by 0.1 eV, and their lifetimes, which would smooth peaks and dips, are left out.", "A reflectance is a flat surface's at normal incidence, and the colour is that of its mirror reflection in daylight. They and ε are means over polarisations. The film is free-standing and has that mean ε, and the sunlight is AM1.5G. The sphere is far smaller than the wavelength, and a value for a range is a mean over photon energy.", "The lowest plasmon is taken as the first energy at which ε₁ rises through zero with an ε₂ under 2, or under 5 if that zero is sharp. The strongest peak of energy loss can lie far higher. Over 8 eV ε₁ often grazes zero, so the plasmon can be many eV wide, and another zero could have counted. Its energy hasn't been tested against measurement.", "The remaining notes are on the crystal's structure and ground state.", "A real form can lie above another if it is made at high pressure or temperature. DFT can also misrank two forms, as r²SCAN puts rutile above anatase, and hcp Co above bcc."], "caution": "The crystal's structure or ground state is in some doubt; see the notes after the results.", "structure": {"cell": {"a": 7.257, "b": 11.135, "c": 6.468}, "sites": [["Ta", "4b", 0.25, 0.0009, 0], ["Ta", "4b", 0.25, 0.2192, 0.3613], ["Ta", "4b", 0.25, 0.6963, 0.8755], ["Ru", "4a", 0, 0, 0.3326], ["Ru", "8c", 0.0331, 0.6242, 0.2044], ["Si", "4b", 0.25, 0.0286, 0.5838], ["Si", "8c", 0.0034, 0.6669, 0.5798]], "relaxed_in": "r²SCAN", "starting_structure": "a calculated one from the Materials Project"}, "values": {"unscreened_plasma_energy_of_free_electrons_eV": 2.04, "least_unscreened_plasma_energy_over_polarisations_eV": 1.32, "polarisation_of_plasmon_and_onset": "along a", "lowest_plasmon_eV": 23.24, "interband_onset_eV": null, "reflectance_percent": {"450 nm": 51, "550 nm": 55, "633 nm": 53, "650 nm": 53}, "permittivity_at_633_nm": {"ε1": 13, "ε2": 26}, "interband_ε2": {"0.5 eV": 65, "0.75 eV": 37, "1 eV": 31, "1.25 eV": 29, "1.5 eV": 25, "2 eV": 26, "3 eV": 21, "5 eV": 11}, "colour_CIELAB": {"L*": 79, "a*": -3, "b*": 3, "C*": 4}, "sunlight_absorbed_by_an_opaque_piece_percent": 45, "daylight_through_a_10_nm_film_percent": 16, "width_of_hyperbolic_range_eV": 0.0, "absorption_of_a_small_sphere_in_water_um2_per_um3": {"400 to 700 nm": 9.8, "700 to 1350 nm": 3.9}, "mean_interband_ε2_from_800_to_2500_nm": 35}, "ground_state": {"method": "r²SCAN", "program": "dft", "energy_above_hull_meV_per_atom": 28, "magnetic_order": "none"}, "notes_on_the_results": {"notes": ["The free electrons' plasma energy is 2.04 eV (2.9 along a, 1.5 along b and 1.3 along c). The plasmon is given for light polarised along a, where the crystal conducts best. That polarisation's ε₁ first rises through zero at 0.89 eV, but with an ε₂ of 34 that is too damped to count as a plasmon. The lowest zero that is sharp, or has little loss, is the plasmon at 23.24 eV.", "For light polarised along a, the ε₂ of the transitions between bands is already over 1 at 0.3 eV, the lowest energy that is looked at, so no onset is given. A clear window, in which it stays under 1 just above the plasmon, is looked for only where the plasmon lies under 5 eV.", "At 633 nm, depending on the polarisation, it reflects 51% along a, 54% along b and 55% along c, a contrast of 4 points.", "The absorption of a small sphere of it in water has no strong, clear peak between 0.5 and 5 eV, but rises to 47 μm² per μm³ by 5 eV. The sphere's plasmon needs ε₁ near −3.5 and a small ε₂.", "From 3.20 eV to 4.34 eV, ε₁ is negative for one polarisation and positive for another, and that is the widest of several such stretches. But to count as hyperbolic it has to be larger in size than ε₂ in both, and no such range is 0.05 eV wide. Within that stretch it comes nearest at 4.00 eV, where ε is 2.3 + 15i along a, −2.3 + 14i along b and −2.6 + 14i along c.", "The remaining notes are on the crystal's structure and ground state.", "The crystal lies 28 meV per atom above another structure of this formula, one built by analogy with a form of TaFeSi, in space group Pnma."]}, "run_times": {"this_property": ["r²SCAN single point with independent-particle optics (18 atoms, 240 k-points, 140 empty bands): 26 min on 16 vCPUs (AMD EPYC)."]}}